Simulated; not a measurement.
{"formula": "BeI2", "space_group": "I4_1/acd", "property": "relaxed structure and ground state", "method": {"name": "r²SCAN", "program": "dft", "spin_orbit_shift_from": {"band gap": "r²SCAN+SOC", "formation energy": "r²SCAN+SOC"}, "in_general": "The crystal is relaxed with density functional theory in a plane-wave PAW code, using r²SCAN, a meta-GGA functional, with spin. DFT starts from a learned potential's guess (PET-MAD or PET-OMat) where that lies near the starting structure, and from the starting structure too where the guess goes far. A few collinear magnetic orders are tried wherever a moment survives, and the relaxation keeps the starting symmetry unless such an order lowers it. All this is at 0 K, for perfectly ordered crystals, without zero-point energy, spin–orbit coupling, a Hubbard U or long-range dispersion forces."}, "caution": "Some of these results are doubtful; see the notes after them.", "values": {"volume_Å3_per_atom": 35.68, "density_g_per_cm3": 4.08, "formation_energy_eV_per_atom": -0.668, "cohesive_energy_eV_per_atom": 2.77, "band_gap_eV": 4.63, "least_direct_gap_eV": 4.63, "formation_energy_with_spin_orbit_eV_per_atom": -0.649, "band_gap_with_spin_orbit_eV": 4.36, "magnetic_order": "none"}, "structure": {"origin_choice": 2, "cell": {"a": 12.701, "c": 21.232}, "sites": [["Be", "32g", 0.086, 0.1261, 0.3113], ["I", "16d", 0, 0.25, 0.0086], ["I", "16e", 0.1886, 0, 0.25], ["I", "32g", 0.0369, 0.03, 0.8757]], "relaxed_in": "r²SCAN", "starting_structure": "a measured one from the Crystallography Open Database", "before_relaxation": {"space_group": "I4_1/acd", "origin_choice": 2, "cell": {"a": 12.19, "c": 21.325}, "sites": [["Be", "32g", 0.094, 0.127, 0.3118], ["I", "16d", 0, 0.25, 0.0073], ["I", "16e", 0.2057, 0, 0.25], ["I", "32g", 0.0277, 0.0202, 0.8757]]}}, "measured": ["Measured at an unlisted temperature: a = 12.190 Å and c = 21.325 Å (Zhurnal Neorganicheskoi Khimii 45, 1619, 2000; COD 1526855). The relaxed volume is 8.1% larger. In the measured cell, the relaxed fractional coordinates put every atom within 0.21 Å of its measured place."], "notes_on_the_results": {"notes": ["Relaxed BeI₂: space group I4_1/acd, 48 atoms in the primitive cell, 35.68 Å³ per atom, 4.08 g/cm³", "Neighbours: Be has 4 I at 2.41 to 2.44 Å [BeI₄ tetrahedron, angles 103 to 113°]. I1 has 2 Be at 2.42 Å (104° apart). I2 has 2 Be at 2.44 Å (115° apart). I3 has 2 Be at 2.41 and 2.43 Å (105° apart). The shortest Be–Be distance is 3.83 Å.", "Formation energy: −0.668 eV per atom, from hcp Be (space group P6_3/mmc) and solid I₂ (space group Cmce).", "Magnetism: no moments survive from a start with parallel spins.", "Band gap (r²SCAN): 4.63 eV, direct, at Γ.", "Band gap in r²SCAN, with spin–orbit coupling: 4.36 eV, against 4.63 eV without it. The edges weren't searched for, so the gap with it may be narrower. With it the gap is direct, or nearly so.", "In r²SCAN the coupling raises the formation energy by 0.019 eV per atom, to −0.649."], "on_the_method": {"caveats": ["The edges weren't searched for, so the gap with spin–orbit coupling may be narrower. With it the gap is direct, or nearly so."]}}, "run_times": {"this_calculation": ["The learned potential PET-MAD, first guess at the structure, which DFT may not use (48 atoms): 15 s on 4 vCPUs (AMD EPYC).", "r²SCAN single point (48 atoms, 2×2×2 k-mesh, spin-polarised): 21 s on 16 vCPUs (AMD EPYC).", "r²SCAN single point (48 atoms, 9 k-points): 51 s on 4 vCPUs (Intel Xeon).", "r²SCAN relaxation, 3 runs (48 atoms): from 14 s (2×2×2 k-mesh, 2 steps) to 26 s (2×2×2 k-mesh, 5 steps) on 16 vCPUs (AMD EPYC), summing to 61 s.", "r²SCAN single point with band energies, 2 runs (48 atoms, 2×2×2 k-mesh): 16 s (bands at 6 k-points) and 26 s (bands at 15 k-points) on 16 vCPUs (AMD EPYC).", "r²SCAN+SOC single point with band energies (48 atoms, 9 k-points, bands at 7 k-points): 58 s on 16 vCPUs (AMD EPYC).", "Together these used 53 vCPU-minutes."]}}